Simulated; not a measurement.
{"material": "amorphous HfAl₂O₅", "defect": "P in place of O", "method": "These results are calculated by density functional theory, in the hybrid HSE06 unless a key names another functional. The film is modelled by 6 periodic cells, with no surface, which were chosen from 8 for a low energy and a wide gap. First the learned potential PET-MAD-S 1.6 quenched them from the melt at about 70 K/ps, with springs to keep hot anions from pairing. r²SCAN then aged each by keeping whichever of over 100 local disturbances lowered it, and r²SCAN+rVV10 relaxed it to zero stress. Plain r²SCAN then relaxed its atoms once more. Each site is a random O atom of a cell. The film only relaxes about the defect, and isn't melted or annealed with it, so an impurity that was there during growth may be bonded otherwise. Our plane-wave PAW DFT code relaxed each charge at fixed volume and spin, first in r²SCAN (500 eV) from distorted starts and from the neighbouring charges' structures, and then in HSE06 (450 eV) from the best of those, at the k-point (¼, ¼, ¼), with Γ too for the band edges. Spin–orbit coupling and zero-point motion are left out. Charged cells have Kumagai and Oba's correction, and vertical levels that of Gake et al., both in our own code, with the film's dielectric constants from perturbation theory in r²SCAN, at Γ in one to three of its cells.", "known_error": "In our tests, mostly on vacancies, H and main-group guests in oxides and nitrides, a site's thermodynamic level in HSE06 moved by 0.05 eV in VASP at the same structures (root mean square), by 0.2 in a cell four times as large, and by 0.2 with 60% more starts, which moved a mean of six sites by 0.1. Most hardly moved, and a few by 1 eV or more. Those starts moved HSE06's vertical levels by 0.4 eV, and formation energies in both HSE06 and r²SCAN by 0.2, apart from two sites in Si₃N₄. Where we compared them, HSE06's gaps of such cells lay from about 1.5 eV under measured ones (SiO₂ and AlN) to about 1 over (Nb₂O₅), so whether a level near an edge is in a real film's gap isn't settled.", "check_against_measurements": "In HSE06, eleven vertical levels in amorphous oxides were 0.9 eV from measured absorption, photoemission and detrapping energies (root mean square), which misses our bar of 0.6, though an absorption also has the attraction that these leave out. The error in a change was 1.2 eV, against 2.1 for predicting none. HSE06's thermodynamic levels in two silicate glasses failed against redox potentials in melts: under 80% of pairs were in order, and changes were worse than predicting none. A melt compensates each charge and these cells don't, and the errors follow the defect's charge, by about 1 eV for each unit.", "definitions": "A level is the Fermi level at which two relaxed charges are equal in energy, whatever barrier lies between them. A vertical level keeps the atoms of its first charge, and has no attraction between electron and hole. Each method's edges are its own highest filled and lowest empty levels of the same cell with nothing added. They can be tail states, and they and the film's own traps can lie on the miscoordinated atoms that a fast quench leaves. U is the level at which a charge gains an electron less that at which it loses one. It is given only at sites where every carrier is on or beside the defect, so its mean needn't be the difference of the mean levels. A carrier counts as spread if under about half of it lies in a sphere of 15 atoms' volume. So small a cell can't hold a shallow, hydrogen-like state. A state with no unpaired electron is spin-restricted. Each method has its own state of each charge, which is the lowest that it found, except that one with a spread carrier has to be 0.7 eV lower to count, and one with a carrier trapped elsewhere 0.5 eV. Charges that weren't tried can be lower, as the film itself can trap further carriers. A bond is any contact within 0.45 Å of the covalent radii's sum that no third atom bridges at over 80°. Formation energies have the Fermi level at the method's own valence edge, and exchange atoms with black P and O₂ molecules. They leave out what the glass itself gained, where undoing the defect shows a gain. An atom's spin or share is that in its Voronoi cell.", "charges_tried": ["+1", "0", "−1"], "site": "6 of 6", "place_angstrom": [9.89, 10.69, 1.68], "bonds_of_the_O_that_was_there_in_r2scan": "Al at 1.79, Hf at 2.07, Hf at 2.08 Å", "the_host_cells_atoms_by_number_of_bonds_in_r2scan": {"Al": {"4": 12, "5": 16}, "Hf": {"5": 1, "6": 6, "7": 6, "8": 1}, "O": {"2": 1, "3": 59, "4": 10}}, "structure_before_relaxing_made_from_the_r2scan_host": {"lattice_angstrom": [[10.791, 0.1, -0.042], [0.098, 10.955, 0.252], [-0.041, 0.252, 10.757]], "positions_angstrom": {"Al1": [6.26, 1.24, 0.0], "Al2": [2.2, 8.17, 2.0], "Al3": [8.25, 2.68, 8.55], "Al4": [1.73, 4.39, 8.65], "Al5": [5.03, 7.85, 1.93], "Al6": [6.22, 3.87, 6.17], "Al7": [8.32, 8.06, 10.44], "Al8": [5.21, 2.36, 2.54], "Al9": [2.79, 6.66, 9.93], "Al10": [5.79, 10.55, 2.61], "Al11": [7.37, 8.32, 4.0], "Al12": [9.44, 3.88, 0.47], "Al13": [7.8, 1.38, 5.52], "Al14": [8.97, 5.98, 2.09], "Al15": [10.79, 7.15, 8.44], "Al16": [3.87, 10.4, 11.01], "Al17": [1.21, 5.73, 1.28], "Al18": [8.58, 11.52, 2.58], "Al19": [5.78, 8.23, 9.68], "Al20": [8.44, 5.61, 4.8], "Al21": [10.71, 4.69, 6.47], "Al22": [3.26, 4.06, 3.18], "Al23": [4.01, 8.1, 4.74], "Al24": [6.09, 8.08, 6.47], "Al25": [4.8, 5.66, 8.22], "Al26": [1.66, 9.48, 9.8], "Al27": [0.92, 7.46, 5.62], "Al28": [5.47, 5.59, 3.84], "Hf29": [10.23, 8.89, 2.64], "Hf30": [9.37, 9.44, 5.95], "Hf31": [7.17, 10.64, 8.34], "Hf32": [10.33, 0.57, 7.71], "Hf33": [10.05, 2.88, 3.55], "Hf34": [2.32, 0.38, 2.7], "Hf35": [3.43, 1.25, 8.37], "Hf36": [2.83, 5.14, 5.9], "Hf37": [5.97, 4.76, 0.58], "Hf38": [10.67, 1.09, 0.13], "Hf39": [4.91, 0.54, 5.57], "Hf40": [1.71, 1.91, 5.59], "Hf41": [2.41, 3.09, 0.57], "Hf42": [7.77, 5.65, 8.47], "O43": [0.86, 5.72, 5.5], "O44": [2.72, 6.77, 0.94], "O45": [7.21, 1.45, 9.35], "O46": [5.57, 7.2, 4.8], "O47": [9.09, 5.53, 6.43], "O48": [10.81, 8.14, 6.98], "O49": [5.6, 0.9, 3.52], "O50": [2.68, 7.49, 5.71], "O51": [5.9, 4.79, 9.34], "O52": [7.29, 10.73, 6.12], "O53": [8.58, 4.13, 9.64], "O54": [1.34, 9.62, 2.91], "O55": [8.56, 1.6, 7.09], "O56": [5.67, 6.25, 2.12], "O57": [6.11, 2.66, 1.03], "O58": [10.48, 11.08, 5.95], "O59": [9.45, 4.78, 3.56], "O60": [13.15, 9.38, 0.61], "O61": [-0.23, 8.3, 4.61], "O62": [5.24, 0.49, 7.6], "O63": [3.12, 10.33, 9.27], "O64": [6.23, 6.52, 7.42], "O65": [3.43, 2.3, 2.33], "O66": [1.74, 5.21, 10.32], "O67": [4.63, 0.95, 10.21], "O68": [6.18, 8.89, 2.85], "O69": [10.48, 3.11, 5.49], "O70": [4.88, 9.38, 5.66], "O71": [2.99, 0.43, 4.6], "O72": [7.94, 4.74, 1.31], "O73": [0.72, 7.22, 2.28], "O74": [6.04, 8.93, 8.05], "O75": [3.65, 8.19, 3.02], "O76": [0.9, 1.64, 3.52], "O77": [6.84, 4.92, 4.86], "O78": [8.54, 1.55, 3.9], "O79": [2.66, 2.94, 9.29], "O80": [6.27, 2.23, 5.59], "O81": [9.27, 2.2, 1.54], "O82": [0.21, 5.32, 8.19], "O83": [8.55, 9.76, 3.69], "O84": [9.18, 7.19, 9.13], "O85": [7.08, 11.22, 1.61], "O86": [5.12, 3.91, 3.25], "O87": [10.29, 5.37, 1.04], "O88": [3.62, 1.88, 6.47], "O89": [7.38, 3.86, 7.48], "O90": [5.02, 8.71, 0.38], "O91": [1.57, 3.71, 6.96], "O92": [3.66, 5.63, 4.08], "O93": [1.4, 7.78, 9.37], "O94": [8.26, 6.88, 3.54], "O95": [2.59, 3.49, 4.71], "O96": [9.1, 9.95, 7.92], "O97": [0.3, 10.55, 9.79], "O98": [7.71, 8.2, 5.74], "O99": [4.42, 7.06, 9.39], "O100": [9.05, 7.74, 1.29], "O101": [0.27, 3.23, 10.95], "O102": [1.8, 1.01, 0.75], "O103": [1.81, 4.34, 2.19], "O104": [6.94, 6.92, 10.24], "O105": [2.96, 5.63, 8.12], "O106": [7.37, 9.47, 10.03], "O107": [9.83, 1.94, 9.12], "O108": [1.49, 0.99, 7.46], "O109": [4.17, 10.64, 2.01], "O110": [4.07, 4.28, 0.65], "O111": [4.7, 4.6, 6.67], "P112": [9.89, 10.69, 1.68]}}, "gap_in_hse06_ev": 5.51, "gap_in_r2scan_ev": 4.44, "levels": [{"charges": "+1/0", "above_valence_edge_in_hse06_ev": 2.73, "below_conduction_edge_in_hse06_ev": 2.78, "above_valence_edge_in_r2scan_ev": 1.77}, {"charges": "0/−1", "above_valence_edge_in_hse06_ev": 2.73, "below_conduction_edge_in_hse06_ev": 2.78, "above_valence_edge_in_r2scan_ev": 1.96}, {"charges": "+1/−1", "above_valence_edge_in_hse06_ev": 2.73, "below_conduction_edge_in_hse06_ev": 2.78, "above_valence_edge_in_r2scan_ev": 1.87}], "vertical_levels": [{"from_charge": "+1", "to_charge": "0", "above_valence_edge_in_hse06_ev": 4.79, "below_conduction_edge_in_hse06_ev": 0.72}, {"from_charge": "0", "to_charge": "+1", "above_valence_edge_in_hse06_ev": 0.3, "below_conduction_edge_in_hse06_ev": 5.21}, {"from_charge": "0", "to_charge": "−1", "above_valence_edge_in_hse06_ev": 3.72, "below_conduction_edge_in_hse06_ev": 1.79}, {"from_charge": "−1", "to_charge": "0", "above_valence_edge_in_hse06_ev": 1.73, "below_conduction_edge_in_hse06_ev": 3.77}], "u_by_charge_in_hse06_ev": {"0": 0.0}, "states_in_hse06": [{"charge": "+1", "unpaired_electrons": 0, "carriers": "on or beside the defect", "lowest_of_the_charges_tried_at_fermi_levels": "below 2.73 eV", "formation_energy_in_r2scan_ev": 5.64, "correction_included_in_hse06_ev": 0.26, "bonds_of_the_added_P": "O at 1.73, Al at 2.37, Hf at 2.42, Hf at 2.59 Å", "new_bonds_between_anions": ["O54–P112 at 1.73 Å"], "other_minima": [{"uncorrected_energy_over_this_in_hse06_ev": 0.91, "unpaired_electrons": 2}], "unpaired_electrons_tried_in_either_method": [0, 2], "starts": {"HSE06": 2, "r²SCAN": 18}, "largest_force_ev_per_angstrom": 0.037, "relaxed_positions_of_atoms_that_moved_over_0.15_angstrom": {"Al2": [2.09, 8.32, 1.98], "Al5": [4.74, 7.71, 1.87], "Al9": [2.82, 6.83, 9.94], "Al11": [7.08, 8.13, 4.07], "Al12": [9.62, 4.01, 0.26], "Al13": [7.93, 1.18, 5.5], "Al14": [8.95, 5.79, 2.08], "Al18": [8.45, 11.1, 2.89], "Al26": [1.6, 9.63, 9.8], "Hf29": [9.91, 8.38, 2.83], "Hf30": [9.22, 9.29, 6.05], "Hf32": [10.25, 0.63, 7.56], "Hf34": [2.37, 0.54, 2.65], "Hf38": [10.84, 1.43, -0.19], "Hf41": [2.6, 3.21, 0.52], "O44": [2.9, 6.95, 1.02], "O45": [7.36, 1.45, 9.5], "O52": [7.19, 10.61, 6.14], "O54": [0.96, 9.9, 2.82], "O55": [8.31, 1.46, 7.2], "O58": [9.87, 11.16, 5.81], "O60": [13.06, 9.55, 0.63], "O66": [1.91, 5.4, 10.39], "O68": [6.01, 8.76, 2.8], "O72": [8.0, 4.65, 1.2], "O75": [3.46, 8.34, 3.09], "O78": [8.44, 1.53, 3.76], "O79": [2.86, 3.02, 9.26], "O80": [6.36, 2.14, 5.51], "O81": [9.76, 2.51, 1.3], "O83": [8.32, 9.55, 3.8], "O85": [7.13, 11.08, 1.67], "O86": [5.11, 3.85, 3.39], "O97": [0.3, 10.76, 9.65], "O98": [7.62, 8.06, 5.81], "O100": [8.91, 7.49, 1.29], "O101": [0.52, 3.51, 10.33], "O102": [1.86, 1.23, 0.68], "O107": [9.92, 2.15, 8.8], "O108": [1.42, 0.91, 7.26], "O110": [4.2, 4.32, 0.74], "P112": [10.44, 10.49, 1.75]}}, {"charge": "0", "unpaired_electrons": 1, "carriers": "on or beside the defect", "formation_energy_in_r2scan_ev": 7.41, "bonds_of_the_added_P": "Al at 2.27, Hf at 2.50, Hf at 2.52 Å", "atoms_with_most_spin": [{"atom": "P112", "spin": 0.72}], "unpaired_electrons_tried_in_either_method": [1], "starts": {"HSE06": 1, "r²SCAN": 19}, "largest_force_ev_per_angstrom": 0.042, "relaxed_positions_of_atoms_that_moved_over_0.15_angstrom": {"Al2": [2.14, 8.36, 2.0], "Al4": [1.63, 4.38, 8.78], "Al5": [4.74, 7.66, 1.82], "Al9": [2.85, 6.82, 9.91], "Al10": [5.56, 10.37, 2.59], "Al11": [7.15, 8.13, 4.01], "Al12": [9.65, 4.06, 0.3], "Al13": [7.92, 1.18, 5.49], "Al17": [1.35, 5.79, 1.29], "Al18": [8.22, 11.13, 2.83], "Al26": [1.61, 9.61, 9.74], "Hf29": [10.13, 8.66, 2.73], "Hf30": [9.23, 9.31, 6.0], "Hf32": [10.25, 0.66, 7.52], "Hf33": [9.96, 2.79, 3.44], "Hf37": [6.13, 4.76, 0.54], "Hf38": [10.84, 1.45, -0.23], "Hf41": [2.61, 3.2, 0.54], "O44": [2.96, 6.96, 0.99], "O49": [5.55, 0.75, 3.51], "O52": [7.18, 10.61, 6.13], "O54": [1.17, 9.7, 2.88], "O55": [8.28, 1.46, 7.2], "O58": [9.85, 11.2, 5.78], "O60": [13.05, 9.5, 0.55], "O66": [1.93, 5.4, 10.39], "O68": [6.03, 8.73, 2.78], "O78": [8.37, 1.53, 3.72], "O79": [2.81, 2.99, 9.27], "O81": [9.85, 2.59, 1.36], "O83": [8.36, 9.58, 3.77], "O85": [6.87, 11.07, 1.65], "O86": [5.12, 3.83, 3.39], "O87": [10.43, 5.44, 1.04], "O97": [0.37, 10.8, 9.58], "O100": [9.01, 7.59, 1.33], "O101": [0.5, 3.54, 10.31], "O102": [1.8, 1.22, 0.73], "O107": [9.91, 2.18, 8.77], "O108": [1.42, 0.91, 7.23], "O109": [4.0, 10.64, 1.96], "O110": [4.24, 4.27, 0.67], "P112": [9.67, 10.56, 1.18]}}, {"charge": "−1", "unpaired_electrons": 0, "lowest_of_the_charges_tried_at_fermi_levels": "above 2.73 eV", "formation_energy_in_r2scan_ev": 9.37, "correction_included_in_hse06_ev": 0.04, "bonds_of_the_added_P": "Al at 2.22, Hf at 2.42, Hf at 2.44 Å", "unpaired_electrons_tried_in_either_method": [0], "starts": {"HSE06": 1, "r²SCAN": 9}, "largest_force_ev_per_angstrom": 0.025, "relaxed_positions_of_atoms_that_moved_over_0.15_angstrom": {"Al2": [2.19, 8.34, 2.01], "Al4": [1.61, 4.37, 8.79], "Al5": [4.79, 7.65, 1.8], "Al9": [2.86, 6.81, 9.89], "Al10": [5.55, 10.37, 2.63], "Al11": [7.17, 8.13, 4.0], "Al12": [9.67, 4.05, 0.29], "Al13": [7.9, 1.17, 5.47], "Al17": [1.35, 5.8, 1.27], "Al18": [8.26, 11.09, 2.76], "Hf29": [10.17, 8.73, 2.67], "Hf30": [9.23, 9.31, 5.97], "Hf32": [10.24, 0.65, 7.53], "Hf33": [9.93, 2.76, 3.42], "Hf37": [6.14, 4.75, 0.53], "Hf38": [10.85, 1.39, -0.2], "Hf41": [2.62, 3.2, 0.54], "O44": [2.99, 6.95, 0.97], "O49": [5.51, 0.76, 3.53], "O52": [7.17, 10.61, 6.12], "O55": [8.27, 1.46, 7.19], "O58": [9.85, 11.21, 5.77], "O60": [13.05, 9.5, 0.57], "O66": [1.92, 5.4, 10.38], "O68": [6.06, 8.73, 2.77], "O78": [8.34, 1.51, 3.69], "O79": [2.81, 2.99, 9.26], "O81": [9.85, 2.61, 1.37], "O83": [8.38, 9.57, 3.76], "O85": [6.82, 11.1, 1.67], "O87": [10.44, 5.43, 1.04], "O97": [0.4, 10.79, 9.56], "O100": [9.02, 7.57, 1.34], "O101": [0.51, 3.53, 10.31], "O102": [1.84, 1.22, 0.72], "O103": [1.97, 4.41, 2.15], "O107": [9.88, 2.14, 8.8], "O108": [1.42, 0.92, 7.22], "O109": [3.99, 10.62, 1.98], "O110": [4.24, 4.27, 0.62], "P112": [9.7, 10.56, 1.15]}}]}